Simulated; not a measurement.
{"formula": "Zr2Co5ZnB2", "space_group": "P4/mbm", "property": "magnetic ground state among collinear orders", "method": {"name": "r²SCAN", "program": "dft", "known_error": "On metals of V to Ni other than oxides and halides in our tests, it told rightly whether a magnet has a net moment or is an antiferromagnet in 82 of 96, made strong magnets' net moments 14% too large on average, and gave moments to 13 of 22 that have no magnetic order. Its competing phases and elements may have used any of our builds. Put on one zero, their energies agreed within 0.13 meV per atom in nine of ten, but about one magnetic run in fifty ended in another state."}, "notes": ["The moments are spins alone, and a site's is that within a sphere whose radius is about 0.4 of its atom's shortest bond.", "A label such as Co2 counts that element's sites, in the structure's order.", "r²SCAN puts the magnetic metals Cr, Fe and Co too low in energy beside many of their compounds, so one that has been made can seem unstable, most of all where that element is among its competing phases.", "Plain r²SCAN's moments in the antiferromagnetic metals that we tested were about right where the measured ones are large, but 1 to 2 μB too high where those are about 2 μB or less. Plain r²SCAN also gives moments, small or large, to many metals that have no magnetic order."], "caution": "Some of these results are doubtful; see the notes after them.", "structure": {"cell": {"a": 8.703, "c": 3.035}, "sites": [["Zr", "4g", 0.1773, 0.6773, 0], ["Co", "2c", 0, 0.5, 0.5], ["Co", "8j", 0.0683, 0.2248, 0.5], ["Zn", "2a", 0, 0, 0], ["B", "4g", 0.3818, 0.8818, 0]], "relaxed_in": "r²SCAN", "starting_structure": "a calculated one from the Alexandria database"}, "values": {"magnetic_order": "antiferromagnetic", "kind_of_order_is_decided_in_this_method": true, "net_moment_μB_per_formula_unit": 0.0, "site_moments_μB": {"Co2": [0.71, -0.71]}, "list_of_orders": [{"order": "the ground state's order (spins opposed in all of the Co2–Co2 pairs at 2.53 Å, all at 2.88 Å and none at 4.07 Å)", "energy_meV_per_magnetic_atom": -10.5}, {"order": "spins opposed in all of the Co2–Co2 pairs at 2.53 Å, half at 2.88 Å and all at 4.07 Å", "energy_meV_per_magnetic_atom": -8.3}, {"order": "spins opposed in half of the Co2–Co2 pairs at 2.53 Å, half at 2.88 Å and all at 4.07 Å", "energy_meV_per_magnetic_atom": -6.9}, {"order": "spins opposed in all of the Co1–Co2 pairs at 2.46 Å, none of the Co2–Co2 pairs at 2.53 Å, all at 2.88 Å and none at 4.07 Å (0.2 to 0.4 μB on Co)", "energy_meV_per_magnetic_atom": -2.4}, {"order": "no moments", "energy_meV_per_magnetic_atom": 0}]}, "ground_state": {"method": "r²SCAN", "program": "dft", "energy_above_hull_meV_per_atom": 31}, "notes_on_the_results": {"notes": ["By their coarse meshes of k-points, the list's energies can be several meV off.", "Spins are opposed in all of the Co2–Co2 pairs at 2.55 Å and in all at 2.89 Å.", "This is the lowest state found from 77 collinear starts. The list's distances and energies, per magnetic atom, are from rougher runs with fewer k-points, on the structure relaxed from parallel spins. With the two compared states relaxed and with the full k-points, this state lies 13.3 meV per magnetic atom below the state without moments. The list leaves out further states, from −6.5 up. The atoms that count as magnetic here are 4/5 of the Co."]}}